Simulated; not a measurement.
{"formula": "La(SeO4)F", "space_group": "C2/m", "property": "orbital make-up of the electronic states", "method": {"name": "r²SCAN, with Löwdin's projections of the states", "program": "our DFT code", "known_error": "In our tests on 61 crystals, our DFT code and VASP agreed within 0.05 eV on a centre and 1 point on a share nine times in ten, but another choice of orbitals often changes a share by 10 to 60% of itself, and typically moves a centre by 0.1 eV, or by 0.3 for an early metal's d and 0.7 for a metal's p."}, "notes": ["Our DFT code projects the states on free atoms' orbitals, made orthogonal by Löwdin's method, and our own script averages over energy, so counts and shares are approximate.", "A shell's centre is the mean energy of the middle 80% of its filled states, over all its element's atoms, and its marks are the means around their 10% and 90% points. Its count includes its share of the bonds, so a formally empty shell has one too.", "What a shell has below the lowest energy that is counted, as in the 2s bands of N, O and F, is left out, so its count can be short.", "Energies are from the valence-band top, and states are counted down to −12 eV. A shell may have gaps between its marks, so its centre is a mean and needn't be a level. Weight in a distant band can pull a mark far out, and the centre too.", "The shares of the highest filled and the lowest empty state are means over any states that are degenerate with them. Those within 0.3 eV can differ, since a flatter band nearby can outweigh that state.", "The d shell of La is wide enough to take in part of the neighbours' states, so its weight in the filled states can be too high.", "The f shell of La is empty in the free atom, so its count is mixed in from other states, and its weight in the filled states depends much on the projection.", "r²SCAN puts the empty f levels of La too low, so their share of the lowest empty states can be too high.", "These states are calculated without spin–orbit coupling, which would split Se 4p.", "The remaining notes are on the crystal's structure and ground state.", "The gap in r²SCAN is typically 20 to 30% too narrow, by our tests."], "caution": "Some of these results are doubtful; see the notes after them.", "structure": {"cell": {"a": 9.522, "b": 7.518, "c": 6.933, "beta": 105.54}, "sites": [["La", "4i", 0.2081, 0, 0.1304], ["Se", "4i", 0.3503, 0, 0.726], ["O", "4i", 0.2475, 0, 0.4979], ["O", "4i", 0.4774, 0, 0.2639], ["O", "8j", 0.1898, 0.3291, 0.1462], ["F", "4i", 0.0257, 0, 0.827]], "relaxed_in": "r²SCAN", "starting_structure": "a calculated one from the Alexandria database"}, "values": {"filled_shells": {"La 5d": {"electrons_per_atom": 1.0, "centre_eV": -2.82, "lower_mark_eV": -6.1, "upper_mark_eV": -1.0}, "La 4f": {"electrons_per_atom": 0.2, "centre_eV": -1.74, "lower_mark_eV": -4.5, "upper_mark_eV": -0.4}, "Se 4p": {"electrons_per_atom": 1.4, "centre_eV": -5.1, "lower_mark_eV": -5.4, "upper_mark_eV": -3.6}, "O 2p": {"electrons_per_atom": 4.8, "centre_eV": -1.89, "lower_mark_eV": -5.3, "upper_mark_eV": -0.3}, "F 2p": {"electrons_per_atom": 5.5, "centre_eV": -1.79, "lower_mark_eV": -2.6, "upper_mark_eV": -1.0}}, "shares_within_0.3_eV_of_the_valence_band_top_percent": {"O 2p": 96, "F 2p": 2, "La 5d": 1, "the rest": 1}, "shares_within_0.3_eV_of_the_conduction_band_bottom_percent": {"O 2p": 29, "La 4f": 19, "La 5d": 11, "the rest": 41}, "shares_of_the_highest_filled_state_percent": {"O 2p": 96, "F 2p": 2, "the rest": 1}, "shares_of_the_lowest_empty_state_percent": {"O 2p": 27, "La 4f": 12, "La 5d": 2, "the rest": 59}}, "ground_state": {"method": "r²SCAN", "program": "our DFT code", "energy_above_hull_meV_per_atom": 17, "magnetic_order": "none"}, "notes_on_the_results": {"notes": ["The rest of the states lies in shells that aren't named, such as most elements' outer s, or in no orbital, as between the atoms. At the conduction-band bottom it is so large that the named shells are a poor description. Most metals' empty p shells aren't projected on, so their neighbours' counts and shares take in part of that weight."]}, "run_times": {"this_property": ["Our DFT code, r²SCAN single point with density of states (14 atoms, 100 k-points, 900-point k-mesh for the density of states): 27 s on 16 vCPUs (AMD EPYC)."]}}